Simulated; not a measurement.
{"material": "Hf0.5Zr0.5O2 with Sr on 3.12% of the cation sites and compensating vacancies on 1.56% of the O sites, as a (001) film at 0% biaxial strain", "wanted": "its permittivity, stiffness and piezoelectric constants", "series": ["Fluorite oxides with 1 Sr on cation sites and 1 anion vacancy, in a cell of 32 formula units, as a (001) film at 0% strain: the host changes", "Hf0.5Zr0.5O2 with 1 X on cation sites and 1 anion vacancy, in a cell of 32 formula units, as a (001) film at 0% strain: the element X changes", "Hf0.5Zr0.5O2 with n Sr on cation sites and n anion vacancies, in a cell of 32 formula units, as a (001) film at 0% strain: the number n changes", "Hf0.5Zr0.5O2 with 1 Sr on cation sites and 1 anion vacancy, in a cell of 32 formula units, as a (001) film: the strain changes"], "method": "Plane-wave PAW DFT in our DFT code, at 0 K, in a neutral periodic cell of 32 formula units, Zr16Hf15SrO63, with a smooth cutoff centred at 570 eV (510 in HSE06). Structures were searched with the learned potential PET-MAD, and relaxed on the forces of r²SCAN+rVV10. The cations are in one fixed quasi-random arrangement. Vacancies and guest anions are on the lowest sites that a search of each stress-free phase found. The search for the tetragonal phase leans against forms in which Hf and Zr lose their eighth bond, so such a form can lie lower. The film is a bulk cell with no surfaces, whose plane is held at this strain from the same composition's stress-free polar phase (positive is tensile). It can stretch and shear out of that plane. The other phases are clamped to that plane, each in the lowest of the orientations that fit it best. One that wasn't found may last in an orientation that fits less well. Values in r²SCAN, PBEsol and LDA are each relaxed again in that functional, on its own lattice. Gaps are between the last filled and the first empty level on four k-points that include Γ, after a search for lower electronic states, and HSE06's are on the r²SCAN+rVV10 structures. Optical permittivities and Born charges are by perturbation theory, on k-points that our DFT code refines. The ions' harmonic response, the stiffness and the Berry phases are by finite differences on the k-point (¼, ¼, ¼).", "definitions": "Permittivities are relative and at fixed strain, stiffnesses are at fixed field, and piezoelectric constants are the proper ones. All are those of one domain, with no part from moving walls, hopping defects or a change of phase. Axes 1, 2 and 3 are x, y and z, which lie along or near each cell's a, b and c. In the polar phase a is the long axis, and c points along the polarisation as counted from the fluorite structure. The tetragonal phase has a cell like the fluorite's, and its fourfold axis is that of its largest shift, which is usually a. d33f is along the normal of the film, with the plane across it clamped. A mean is a third of the trace. Stiffnesses are the slopes of the stress in the strained state, and C13 is that of σ3. The effective polar frequency is that at which one vibration with all the Born charges' strength would give the ions' part of the permittivity. The shifts are means along axis 3, for a field or a strain along it, and linearity is tested only there. Coordinations are Hoppe's effective ones.", "known_errors": ["Mean errors of r²SCAN+rVV10 against measurements at room temperature, with marks that were set beforehand: monoclinic and polar fluorites' static permittivity, 17% on 4 values (mark 25%); bulk yttria-stabilised zirconia's static permittivity, 21% on 4 values (mark 20%) and 44% on 1 change with doping, which misses; doped tetragonal and cubic films' static permittivity, 41% on 6 values (mark 25%), which misses; yttria-stabilised zirconia's optical permittivity, 9% on 1 value (mark 10%).", "For HfO2 and its alloys alone, the sizes were off by these amounts: static permittivity −31 to +145% (8 values).", "For ZrO2 and its alloys alone, the sizes were off by these amounts: static permittivity −11 to +27% (6 values); optical permittivity +9% (1 value).", "Laboratories differ by up to about half on these permittivities. Stiffnesses, piezoelectric constants, strained films and uncompensated vacancies weren't checked against measurements.", "Against denser k-meshes, in one or two doped cells, the semilocal permittivities, stiffnesses and e33 moved by 0.2% at most, and the shears' e by under 2%, but the one k-point splits tetragonal HfO2's two equal principal values by up to 6%.", "In 16 polar cells VASP, along our DFT code's patterns of shifts, differed on average by 2.9% in the ions' part of ε33, 3.7% in e33 and 0.6% in C33.", "In 3 doped hafnias, the standard deviation between two or three quasi-random arrangements was 0 to 2% in the monoclinic phase's mean static permittivity, 1 to 5% in the polar one's, 18 to 39% in the tetragonal one's and 7 to 43% in e33.", "In 5 doped zirconias, the standard deviation between two or three quasi-random arrangements was 0 to 1% in the monoclinic phase's mean static permittivity, 1 to 10% in the polar one's, 2 to 7% in the tetragonal one's and 3 to 32% in e33."], "doubts": ["Some of these results are doubtful; see the notes after them."], "phases": {"polar orthorhombic (Pca2₁)": {"mean_static_permittivity": {"r²SCAN+rVV10": 23.1, "r²SCAN": 23.9, "PBEsol": 24.4, "LDA": 23.0}, "static_permittivity_normal_to_the_film": {"r²SCAN+rVV10": 24.8, "r²SCAN": 25.5, "PBEsol": 25.6, "LDA": 24.2}, "static_permittivity_11_22_33": {"r²SCAN+rVV10": [20.3, 24.3, 24.8], "r²SCAN": [20.8, 25.3, 25.5], "PBEsol": [21.5, 26.2, 25.6], "LDA": [20.3, 24.5, 24.2]}, "mean_optical_permittivity": {"r²SCAN+rVV10": 4.84, "r²SCAN": 4.82, "PBEsol": 5.27, "LDA": 5.27}, "e33_C_per_m2": {"r²SCAN+rVV10": -1.49, "r²SCAN": -1.32, "PBEsol": -1.39, "LDA": -1.6}, "e31_C_per_m2": {"r²SCAN+rVV10": -1.44, "r²SCAN": -1.7, "PBEsol": -1.37, "LDA": -1.04}, "e32_C_per_m2": {"r²SCAN+rVV10": -1.72, "r²SCAN": -1.71, "PBEsol": -1.63, "LDA": -1.61}, "e15_C_per_m2": {"r²SCAN+rVV10": -0.24, "r²SCAN": -0.3, "PBEsol": -0.23, "LDA": -0.15}, "e24_C_per_m2": {"r²SCAN+rVV10": 0.61, "r²SCAN": 0.6, "PBEsol": 0.65, "LDA": 0.67}, "d33f_pm_per_V": {"r²SCAN+rVV10": -4.02, "r²SCAN": -3.54, "PBEsol": -3.87, "LDA": -4.33}, "C11_C22_C33_GPa": {"r²SCAN+rVV10": [375, 377, 373], "r²SCAN": [353, 377, 376], "PBEsol": [360, 364, 360], "LDA": [395, 380, 372]}, "C23_C13_C12_GPa": {"r²SCAN+rVV10": [123, 114, 145], "r²SCAN": [123, 106, 135], "PBEsol": [122, 114, 143], "LDA": [129, 130, 161]}, "C44_C55_C66_GPa": {"r²SCAN+rVV10": [89, 86, 120], "r²SCAN": [87, 80, 115], "PBEsol": [83, 80, 113], "LDA": [88, 89, 122]}, "gap_eV": {"r²SCAN+rVV10": 4.05, "r²SCAN": 4.09, "PBEsol": 3.59, "LDA": 3.56, "HSE06": 5.17}, "lattice_constants_A": {"r²SCAN+rVV10": [5.262, 5.046, 5.087], "r²SCAN": [5.278, 5.057, 5.102], "PBEsol": [5.253, 5.04, 5.08], "LDA": [5.207, 5.003, 5.038]}, "what_explains_them_in_r²SCAN+rVV10": {"angles_deg": [89.9, 90.1, 90.0], "volume_per_cation_site_A3": 33.77, "density_g_per_cm3": 8.041, "by_element": {"Sr": {"coordination": 6.3, "bond_A": 2.441, "bader_charge_e": 1.59, "mean_born_charge_e": 2.65, "shift_against_O_pm_per_MV_per_cm": 0.81, "shift_against_O_pm_per_percent_of_strain": -2.37}, "Hf": {"coordination": 6.7, "bond_A": 2.129, "bader_charge_e": 2.73, "mean_born_charge_e": 5.23, "shift_against_O_pm_per_MV_per_cm": 0.81, "shift_against_O_pm_per_percent_of_strain": -1.05}, "Zr": {"coordination": 6.6, "bond_A": 2.143, "bader_charge_e": 2.69, "mean_born_charge_e": 5.3, "shift_against_O_pm_per_MV_per_cm": 0.86, "shift_against_O_pm_per_percent_of_strain": -1.12}, "O": {"coordination": 3.4, "bond_A": 2.137, "bader_charge_e": -1.36, "mean_born_charge_e": -2.63}}, "mean_stress_in_the_plane_GPa": 0.1, "anions'_mean_polar_shift_A": 0.281, "vacancies'_and_guest_anions'_sites": [{"what": "anion vacancy", "bonded_sites": ["Hf", "Sr", "Zr"], "nearest_dopant_A": 2.0}], "effective_polar_frequency_per_cm": 303, "ions'_part_of_the_permittivity_33": {"linear": 20.0, "between fields of ±1 MV/cm": 20.0}, "with_the_ions_clamped": {"e33_C_per_m2": 0.59, "C33_GPa": 426}, "ions'_part_of_e33_C_per_m2": {"linear": -2.08, "between strains of ±0.5%": -2.09}}}, "tetragonal (P4₂/nmc)": {"orientation": "It has its fourfold axis in the film's plane.", "mean_static_permittivity": {"r²SCAN+rVV10": 34.2, "r²SCAN": 35.5, "PBEsol": 34.5, "LDA": 32.0}, "static_permittivity_normal_to_the_film": {"r²SCAN+rVV10": 45.0, "r²SCAN": 46.8, "PBEsol": 43.2, "LDA": 39.8}, "static_permittivity's_principal_values": {"r²SCAN+rVV10": [20.4, 33.4, 48.8], "r²SCAN": [20.5, 34.8, 51.2], "PBEsol": [21.9, 33.3, 48.4], "LDA": [21.3, 31.7, 42.9]}, "mean_optical_permittivity": {"r²SCAN+rVV10": 4.84, "r²SCAN": 4.81, "PBEsol": 5.26, "LDA": 5.27}, "gap_eV": {"r²SCAN+rVV10": 4.49, "r²SCAN": 4.5, "PBEsol": 3.96, "LDA": 3.97, "HSE06": 5.63}, "lattice_constants_A": {"r²SCAN+rVV10": [5.262, 5.046, 5.097], "r²SCAN": [5.278, 5.057, 5.111], "PBEsol": [5.253, 5.04, 5.091], "LDA": [5.207, 5.003, 5.047]}, "share_of_Hf_and_Zr_with_eight_bonds_of_those_that_vacancies_allow": {"r²SCAN+rVV10": 0.37, "r²SCAN": 0.33, "PBEsol": 0.33, "LDA": 0.37}, "what_explains_them_in_r²SCAN+rVV10": {"angles_deg": [90.7, 89.2, 90.0], "volume_per_cation_site_A3": 33.83, "density_g_per_cm3": 8.027, "by_element": {"Sr": {"coordination": 7.4, "bond_A": 2.513, "bader_charge_e": 1.6, "mean_born_charge_e": 2.6, "shift_against_O_pm_per_MV_per_cm": 1.36}, "Hf": {"coordination": 6.5, "bond_A": 2.127, "bader_charge_e": 2.73, "mean_born_charge_e": 5.23, "shift_against_O_pm_per_MV_per_cm": 1.62}, "Zr": {"coordination": 6.5, "bond_A": 2.142, "bader_charge_e": 2.69, "mean_born_charge_e": 5.35, "shift_against_O_pm_per_MV_per_cm": 1.79}, "O": {"coordination": 3.3, "bond_A": 2.138, "bader_charge_e": -1.36, "mean_born_charge_e": -2.65}}, "mean_stress_in_the_plane_GPa": 0.0, "anions'_mean_tetragonal_shift_along_a_b_c_A": [0.27, 0.03, 0.02], "vacancies'_and_guest_anions'_sites": [{"what": "anion vacancy", "bonded_sites": ["Hf", "Hf", "Sr", "Zr"], "nearest_dopant_A": 2.1}], "effective_polar_frequency_per_cm": 239, "ions'_part_of_the_permittivity_33": {"linear": 40.1, "between fields of ±1 MV/cm": 41.0}}}, "monoclinic (P2₁/c)": {"orientation": "It has its long axis (when stress-free) along the film's normal and its twofold axis in the film's plane.", "mean_static_permittivity": {"r²SCAN+rVV10": 18.6, "r²SCAN": 19.1, "PBEsol": 19.5, "LDA": 18.5}, "static_permittivity_normal_to_the_film": {"r²SCAN+rVV10": 15.8, "r²SCAN": 16.2, "PBEsol": 16.4, "LDA": 15.5}, "static_permittivity's_principal_values": {"r²SCAN+rVV10": [15.4, 20.0, 20.5], "r²SCAN": [15.8, 20.6, 20.9], "PBEsol": [16.1, 21.0, 21.5], "LDA": [15.2, 19.7, 20.5]}, "mean_optical_permittivity": {"r²SCAN+rVV10": 4.71, "r²SCAN": 4.68, "PBEsol": 5.1, "LDA": 5.11}, "gap_eV": {"r²SCAN+rVV10": 4.28, "r²SCAN": 4.32, "PBEsol": 3.77, "LDA": 3.73, "HSE06": 5.37}, "lattice_constants_A": {"r²SCAN+rVV10": [5.262, 5.046, 5.277], "r²SCAN": [5.278, 5.057, 5.309], "PBEsol": [5.253, 5.04, 5.287], "LDA": [5.207, 5.003, 5.236]}, "what_explains_them_in_r²SCAN+rVV10": {"angles_deg": [98.5, 90.0, 90.0], "volume_per_cation_site_A3": 34.64, "density_g_per_cm3": 7.837, "by_element": {"Sr": {"coordination": 5.7, "bond_A": 2.398, "bader_charge_e": 1.59, "mean_born_charge_e": 2.67, "shift_against_O_pm_per_MV_per_cm": 0.58}, "Hf": {"coordination": 6.6, "bond_A": 2.123, "bader_charge_e": 2.72, "mean_born_charge_e": 5.16, "shift_against_O_pm_per_MV_per_cm": 0.44}, "Zr": {"coordination": 6.6, "bond_A": 2.137, "bader_charge_e": 2.68, "mean_born_charge_e": 5.23, "shift_against_O_pm_per_MV_per_cm": 0.46}, "O": {"coordination": 3.4, "bond_A": 2.133, "bader_charge_e": -1.35, "mean_born_charge_e": -2.6}}, "mean_stress_in_the_plane_GPa": -0.9, "vacancies'_and_guest_anions'_sites": [{"what": "anion vacancy", "bonded_sites": ["Hf", "Sr", "Zr"], "nearest_dopant_A": 2.1}], "effective_polar_frequency_per_cm": 343, "ions'_part_of_the_permittivity_33": {"linear": 11.3, "between fields of ±1 MV/cm": 11.3}}}}, "r²SCAN+rVV10_structure_of_the_polar_phase": {"cell_A": [[10.523, 0.0, 0.0], [0.0, 10.092, 0.0], [-0.022, 0.01, 10.174]], "fractional_positions": {"Sr": "0.0000 0.0118 0.0018", "Hf": "0.9816 0.9892 0.5011; 0.0146 0.7577 0.2500; 0.9813 0.4953 0.5026; 0.0148 0.2603 0.7428; 0.7330 0.7588 0.5005; 0.7290 0.2561 0.4991; 0.5175 0.7570 0.7502; 0.5156 0.7581 0.2501; 0.4883 0.4944 0.9986; 0.4828 0.4916 0.4978; 0.5167 0.2580 0.7478; 0.2635 0.9864 0.2538; 0.2348 0.7553 0.0002; 0.2310 0.7583 0.5008; 0.2521 0.2627 0.9878", "Zr": "0.0132 0.7590 0.7533; 0.9849 0.4848 0.9983; 0.0095 0.2658 0.2693; 0.7666 0.9899 0.7486; 0.7652 0.9885 0.2502; 0.7388 0.7607 0.0019; 0.7644 0.4899 0.7509; 0.7639 0.4932 0.2485; 0.7301 0.2561 0.0002; 0.4833 0.9881 0.0000; 0.4821 0.9881 0.5014; 0.5133 0.2570 0.2503; 0.2631 0.9855 0.7541; 0.2657 0.4943 0.7455; 0.2640 0.4924 0.2461; 0.2356 0.2556 0.4977", "O": "0.8643 0.8520 0.8705; 0.8815 0.8529 0.6229; 0.8672 0.8541 0.3783; 0.8759 0.8415 0.1322; 0.9340 0.5846 0.8202; 0.8160 0.5906 0.5699; 0.9326 0.5879 0.3218; 0.8154 0.5822 0.0653; 0.8675 0.3482 0.8744; 0.8814 0.3555 0.6232; 0.8630 0.3557 0.3786; 0.8880 0.3494 0.1270; 0.9271 0.0934 0.7880; 0.8107 0.0846 0.5540; 0.9379 0.0855 0.3105; 0.8034 0.0953 0.0774; 0.6144 0.8933 0.8760; 0.6311 0.8912 0.6247; 0.6142 0.8912 0.3757; 0.6305 0.8941 0.1259; 0.6824 0.6583 0.8184; 0.5659 0.6578 0.5691; 0.6826 0.6593 0.3207; 0.5674 0.6587 0.0730; 0.6150 0.3945 0.8731; 0.6319 0.3923 0.6239; 0.6139 0.3938 0.3751; 0.6335 0.3927 0.1244; 0.6771 0.1575 0.8196; 0.5637 0.1576 0.5712; 0.6801 0.1596 0.3205; 0.5543 0.1607 0.0682; 0.3695 0.8514 0.8765; 0.3806 0.8528 0.6271; 0.3652 0.8514 0.3763; 0.3850 0.8558 0.1261; 0.4342 0.5909 0.8202; 0.3173 0.5903 0.5676; 0.4318 0.5880 0.3167; 0.3169 0.5848 0.0669; 0.3716 0.3579 0.8679; 0.3851 0.3541 0.6200; 0.3631 0.3561 0.3699; 0.3871 0.3570 0.1191; 0.4235 0.0956 0.8253; 0.3134 0.0882 0.5726; 0.4294 0.0882 0.3209; 0.2931 0.0873 0.0717; 0.1273 0.8802 0.8706; 0.1294 0.8955 0.6238; 0.1147 0.8929 0.3774; 0.1426 0.8754 0.1348; 0.1812 0.6515 0.8243; 0.0678 0.6579 0.5730; 0.1833 0.6565 0.3252; 0.0721 0.6429 0.0797; 0.1212 0.3899 0.8745; 0.1336 0.3924 0.6231; 0.1148 0.3993 0.3762; 0.1321 0.3533 0.1215; 0.1692 0.1503 0.8356; 0.0634 0.1634 0.5610; 0.1788 0.1569 0.3173"}}, "notes_on_the_results": {"doubts": ["In every method the tetragonal cell has distorted with the cell's own period, and only 33 to 37% of the Hf and Zr that could have eight bonds keep them. That can halve its permittivity."]}, "run_times": ["one phase's search with PET-MAD, and its r²SCAN+rVV10 relaxations in our DFT code, 3 runs (95 atoms): 459 to 1,059 s each on 4 vCPUs (AMD EPYC).", "one phase's search with PET-MAD, and its r²SCAN+rVV10 relaxations in our DFT code, 3 runs (95 atoms): 551 to 1,806 s each on 8 vCPUs (AMD EPYC).", "one phase's r²SCAN+rVV10 relaxations in our DFT code as a clamped film, with starts and steps from PET-MAD, 3 runs (95 atoms): 244 to 312 s each on 8 vCPUs (Intel Xeon).", "r²SCAN+rVV10 relaxations and responses to fields and strains, for 3 phases, in our DFT code (95 atoms): 3,225 s on 16 vCPUs (AMD EPYC).", "the phases relaxed again in r²SCAN, in our DFT code, with steps from PET-MAD (95 atoms): 224 s on 8 vCPUs (Intel Xeon).", "r²SCAN relaxations and responses to fields and strains, for 3 phases, in our DFT code (95 atoms): 1,655 s on 16 vCPUs (AMD EPYC).", "the phases relaxed again in PBEsol, in our DFT code, with steps from PET-MAD (95 atoms): 465 s on 8 vCPUs (Intel Xeon).", "PBEsol relaxations and responses to fields and strains, for 3 phases, in our DFT code (95 atoms): 4,005 s on 16 vCPUs (Intel Xeon).", "the phases relaxed again in LDA, in our DFT code, with steps from PET-MAD (95 atoms): 171 s on 8 vCPUs (AMD EPYC).", "LDA relaxations and responses to fields and strains, for 3 phases, in our DFT code (95 atoms): 871 s on 16 vCPUs (AMD EPYC).", "HSE06 single points in our DFT code, with a search for lower electronic states (95 atoms): 995 s on 16 vCPUs (AMD EPYC)."]}